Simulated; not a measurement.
{"film": "amorphous In–Nb oxide (In:Nb = 5:1)", "defect": "one added H", "series": "Added H atoms in amorphous In–Nb oxide (In:Nb = 5:1), from site to site", "method": "Plane-wave PAW DFT in our DFT code, at the one k-point (¼, ¼, ¼) and at the film's own fixed lattice. r²SCAN found the structures, with the middle of a smooth cutoff at 330 eV in the searches and then at 540 eV. HSE06, DD-PBE0 and HISS are single points at those structures, at 510 eV. DD-PBE0 has 1/ε∞ = 0.242 of exact exchange, by the film's calculated ε∞, and HISS is a double range-separated hybrid. An even number of electrons was relaxed without spin, and then tested for a lower magnetic state in r²SCAN, but in the hybrids' single points only at saddles with a narrow gap, and where Nb has about a fifth or more of r²SCAN's highest filled level. \"HSE06, relaxed\" is no single point, but has each structure converged again in HSE06. At each charge DFT relaxed starting structures about the site, and for a full shell that stayed there a learned potential proposed more. The lowest form at the site was taken, which needn't be the lowest in the cell. Where hops were searched, it then settled, step by step, into any lower minimum that it reaches with its electrons kept, either over less than 0.2 eV or, if that minimum is no hop away, by a way no higher than its lowest hop. Values are for the settled form unless they say otherwise. No search was made for single electrons on one or two Nb ions, which r²SCAN may not hold. H was searched throughout one sphere, of radius 3.5 Å about an O, so its forms lie at different places. At +1 it's a hydroxyl. At −1 it was searched as H⁻ on metal, and separately as a hydroxyl beside two electrons that metals trap within 4.2 Å of the H, and a level takes the lower of those in each method unless it says otherwise. That second search mostly began by drawing two metals together as the O between them made way, or by making room for a lone pair on any Sn, Sb or Ge. It had no learned potential, hops or settling, so how fast its form arises is unknown, and charge 0 wasn't started from it. A hop moves an O or H by over 1.5 Å to another site, or changes what an H is bonded to. It keeps any trapped electrons at every minimum and saddle on its way, and in r²SCAN has a barrier back of at least 0.15 eV. Its barrier is r²SCAN's highest saddle over the start, with no zero-point energy or correction for images. Where it has several, those within 0.1 eV of that one were tested too, and some lower ones, as where its prefactor is large. Its rate adds the waiting time over any of them that lengthens the wait by a quarter or more in some method. An untested one may still be the slowest. A rate is along that one way, and counts no time in any minimum but the start. A hop's end may fall further. A single hop may be undone, so these aren't the activation energies of diffusion. Climbing-image nudged elastic bands (NEBs) ran towards the likeliest neighbouring minima. A saddle was sought at each hump, and any that converged was relaxed down both sides, until saddles, or NEBs with no hump, joined the two ends, or a few rounds had run. The lowest hops found are given, with each sort of end in turn. Rates are from harmonic transition-state theory with quantum modes and no thermal expansion, times Skodje and Truhlar's tunnelling factor for a parabolic barrier. A prefactor is one saddle's rate divided by exp(−barrier/kT), so it includes the zero-point energy, which the barrier leaves out. Every method's rate has r²SCAN's prefactor, in which any other mode within 15 cm⁻¹ of zero counts as 15. The modes are the whole cell's, at the lower cutoff. Structures and charges are r²SCAN's. A metal counts as bonded to O and to H within 2.65 and 2.45 Å for In and 2.65 and 2.35 Å for Nb. A bond to O is broken or made if it passes that by 0.15 Å on both sides. Coordinates are in Å from the O, the vacant site, the H or the middle of two H.", "film's_making": "The film is modelled by 6 cubic and periodic cells of 160 atoms, with no surface and no hydrogen of their own. They're fully oxidised (In at +3, Nb at +5), so no cation dopes them, and they have no carriers. A learned potential cooled each from a melt, at 30 K/ps from 1,900 to 700 K, at no pressure. Its cations began mixed at random, and cells so small can't show whether they would separate. r²SCAN relaxed the cells to zero pressure, though a cube keeps a shear stress, mostly of 1 to 2 GPa, and aged them: it put a vacancy (neutral, and +2) or a proton at each O, or a hydride beside each metal atom, relaxed, undid that and relaxed again, and kept forms that were over 0.04 eV lower with no O–O or metal–metal bond. A wider search can still find lower ones. A sputtered or ALD film isn't made so, and its structure may differ.", "known_errors": "A random sample of defects was repeated, across some tens of amorphous oxides of In or Sn with various other cations. At the same structures, 55 r²SCAN barriers differed in VASP by 0.04 eV (root mean square; 5% of their mean). Against the RPA at the same structures, 227 barriers differed by 14% of their mean in r²SCAN, 8% in HSE06, 7% in DD-PBE0 and 18% in HISS (root mean squares). On average r²SCAN's were 7% lower, and HISS's 7% higher. The following tests are of the same methods in amorphous In–Ga–Zn oxides, and not in this film. At 34 sites r²SCAN's search was repeated with twice the effort and another seed. Of their 50 lowest barriers, 37 stayed within 0.05 eV. The rest moved by a median of 24%, and three several-fold, mostly as the defect began in another form. At the full cutoff and with opposite finite differences, 12 hops' r²SCAN prefactors moved by 0.08 of a decade (root mean square; 20%), but the harmonic approximation itself wasn't tested. Converged again in cells eight times as large, in r²SCAN at the lower cutoff, 61 barriers moved by 0.10 eV (root mean square; 12% of their mean), and most where the defect rearranges the film widely. Nine more had saddles whose filled level lay over r²SCAN's conduction edge or within 0.3 eV of it, and at least four of those ionised. Even with their electrons kept at the defect, the nine fell by 25% on average (17% in HSE06 at those structures), and two by over 75%. ", "lab_check": "Nothing that this method gives for defects in this film has been checked against measurements. Against six measured amorphous oxides with Sn or Mg, HSE06's gaps were on average 31% too narrow, and HISS's and DD-PBE0's 12 and 15% off (root mean squares). What follows is of the same method in oxides of In, Ga and Zn alone. We found no measurement of single hops in a film, or of H⁻'s, so only H⁺'s long-range diffusion was tested. For H⁺ in crystalline In₂O₃, HSE06's diffusivity at 450 °C was 6 times the measured one, within our bar of 30 times, but its activation energy was 44% (0.21 eV) too high, which misses our bar of 25%. In amorphous InGaZnO₄, HSE06's diffusivity (a geometric mean of eight cells) was off from four measured ones by a factor of 12 (from the logarithms' root mean square), within the bar of 30, being about 12 times too low at 100 °C and 19 times too high at 400. Its activation energy was 54% (0.44 eV) over the slope through those four, which misses the bar of 25%, and the other methods' were 46 to 68% over. The search was widened after the first comparison, in which HSE06 had a factor of 14 and 61%. The four are from one study, by way of a later paper's figure, of films rich in H whose ratio we took to be 1:1:1, and don't lie on one line: deuterium's slope up to 200 °C is 0.89 eV, and H's from 300 °C is 1.29. In crystalline ZnO, where we set no bar as measured slopes disagree, HSE06's diffusivity at 300 °C was about 85 times two measured ones, which traps may lower. Models of films' anneals and transistors' drift that were built on like calculations have missed their tests against measurements.", "cell": {"atoms": "In50 Nb10 O100", "side_Å": 12.75, "film's_density_g/cm³": 6.45}, "site": "cell 1, site 144, an O that was chosen at random, apart from its cell's others", "charges": [{"charge": "+1", "start": {"hydrogen_is": "a hydroxyl", "hydrogen": [{"nearest_O_Å": 1.014, "next_O_Å": 1.54, "between_those_O_Å": 2.55, "nearest_O's_metals": "In at 2.20 Å (6 O), In at 2.22 Å (6 O), In at 2.29 Å (6 O)", "Bader_charge_e": 0.62}]}, "search": "34 relaxations at neighbouring places, 70 NEBs and 69 saddles", "hops": [{"hop": "the proton moves to another O", "saddles_on_the_way": 2, "at_the_highest": "H turns on its O", "H_moves_Å": [3.1], "film's_change": {"furthest_move": "In by 0.46 Å", "bonds_broken": "3 In–O"}, "saddle": {"its_unstable_mode_moves_most": "H", "hydrogen": [{"nearest_O_Å": 0.964, "next_O_Å": 2.12, "between_those_O_Å": 2.85, "nearest_O's_metals": "In at 2.13 Å (6 O), In at 2.17 Å (6 O)", "Bader_charge_e": 0.55}], "atoms_within_3.5_Å_of_the_moving_H_xyz": "H 0.00 0.00 0.00; O 0.06 -0.36 0.89; O -0.40 1.96 -0.70; O 1.12 -0.34 -1.91; In 1.65 1.29 -0.82; In -1.91 -1.18 0.78; In 1.19 0.69 2.41; O -1.57 -2.12 -1.06; O -2.87 0.46 -0.42; O 1.56 2.24 1.08; O 0.95 -2.80 -0.03; Nb -2.12 1.84 -1.53; Nb 1.22 -2.38 -1.91; O -0.90 1.87 2.56; O -1.75 0.58 -2.96", "imaginary_wavenumber_cm⁻¹": 573}, "end": {"hydrogen_is": "a hydroxyl", "hydrogen": [{"nearest_O_Å": 0.988, "next_O_Å": 1.86, "between_those_O_Å": 2.77, "nearest_O's_metals": "Nb at 2.05 Å (7 O), In at 2.30 Å (6 O)", "Bader_charge_e": 0.6}]}, "end_over_the_start_eV": {"r²SCAN": 0.72, "HSE06": 0.74, "DD-PBE0": 0.74, "HISS": 0.78, "HSE06, relaxed": 0.79}, "barrier_eV": {"r²SCAN": 0.88, "HSE06": 0.89, "DD-PBE0": 0.89, "HISS": 0.91, "HSE06, relaxed": 0.96}, "barrier's_range_across_methods": {"eV": 0.08, "percent_of_their_mean": 9}, "zero-point_change_eV": 0.0, "other_saddles_that_slow_it": [{"over_r²SCAN's_highest_eV": {"r²SCAN": -0.04, "HSE06": -0.01, "DD-PBE0": -0.01, "HISS": 0.07}, "imaginary_wavenumber_cm⁻¹": 844, "zero-point_change_eV": -0.11, "prefactor_THz": {"100 °C": 61.0, "250 °C": 28.0, "400 °C": 19.0}}], "rates": {"100 °C": {"prefactor_THz": 4.5, "log10_of_the_rate_per_second": {"r²SCAN": 0.8, "HSE06": 0.6, "DD-PBE0": 0.6, "HISS": 0.2, "HSE06, relaxed": -0.4}, "range_in_decades": 1.2, "H's_rate_over_D's": 1.3}, "250 °C": {"prefactor_THz": 5.1, "log10_of_the_rate_per_second": {"r²SCAN": 4.2, "HSE06": 4.1, "DD-PBE0": 4.1, "HISS": 3.7, "HSE06, relaxed": 3.4}, "range_in_decades": 0.8, "H's_rate_over_D's": 1.3}, "400 °C": {"prefactor_THz": 5.7, "log10_of_the_rate_per_second": {"r²SCAN": 6.1, "HSE06": 6.0, "DD-PBE0": 6.0, "HISS": 5.7, "HSE06, relaxed": 5.5}, "range_in_decades": 0.7, "H's_rate_over_D's": 1.3}}, "notes": ["Its rates, and H's over D's (in r²SCAN), count the other saddle given too, while the barrier and the prefactor beside them are those of r²SCAN's highest alone. A height over it is from single points at both saddles, as the search left them, with spin tested only at a narrow gap. Relaxed HSE06 takes HSE06's."]}, {"hop": "the proton moves to another O", "saddles_on_the_way": 2, "H_moves_Å": [3.18], "film's_change": {"furthest_move": "O by 0.34 Å"}, "saddle": {"its_unstable_mode_moves_most": "H", "hydrogen": [{"nearest_O_Å": 1.24, "next_O_Å": 1.26, "between_those_O_Å": 2.49, "nearest_O's_metals": "In at 2.11 Å (6 O), Nb at 2.25 Å (6 O), In at 2.29 Å (6 O)", "Bader_charge_e": 0.6}], "atoms_within_3.5_Å_of_the_moving_H_xyz": "H 0.00 0.00 0.00; O 1.08 0.49 -0.37; O -0.99 -0.67 0.40; Nb 1.73 -1.67 -0.29; O 0.23 -2.00 -1.44; In -2.30 -0.26 -1.21; O -1.50 1.75 -1.33; O 1.35 -1.72 1.60; O 0.67 0.78 2.51; In -1.32 0.12 2.38; In 1.65 1.95 1.05; In -1.32 -2.95 0.13; O -2.54 1.61 1.25; O -0.12 3.16 0.95; In 2.08 1.27 -2.27; O 2.81 -0.82 -1.75", "imaginary_wavenumber_cm⁻¹": 1191}, "end": {"hydrogen_is": "a hydroxyl", "hydrogen": [{"nearest_O_Å": 1.0, "next_O_Å": 1.7, "between_those_O_Å": 2.69, "nearest_O's_metals": "In at 2.11 Å (5 O), In at 2.20 Å (6 O), Nb at 2.39 Å (6 O)", "Bader_charge_e": 0.62}]}, "end_over_the_start_eV": {"r²SCAN": 0.48, "HSE06": 0.48, "DD-PBE0": 0.48, "HISS": 0.51, "HSE06, relaxed": 0.53}, "barrier_eV": {"r²SCAN": 1.14, "HSE06": 1.16, "DD-PBE0": 1.16, "HISS": 1.24, "HSE06, relaxed": 1.24}, "barrier's_range_across_methods": {"eV": 0.1, "percent_of_their_mean": 8}, "zero-point_change_eV": -0.11, "rates": {"100 °C": {"prefactor_THz": 450.0, "log10_of_the_rate_per_second": {"r²SCAN": -0.8, "HSE06": -1.0, "DD-PBE0": -1.0, "HISS": -2.1, "HSE06, relaxed": -2.1}, "range_in_decades": 1.3, "H's_rate_over_D's": 5.6}, "250 °C": {"prefactor_THz": 110.0, "log10_of_the_rate_per_second": {"r²SCAN": 3.0, "HSE06": 2.8, "DD-PBE0": 2.9, "HISS": 2.1, "HSE06, relaxed": 2.1}, "range_in_decades": 0.9, "H's_rate_over_D's": 3.0}, "400 °C": {"prefactor_THz": 58.0, "log10_of_the_rate_per_second": {"r²SCAN": 5.2, "HSE06": 5.1, "DD-PBE0": 5.1, "HISS": 4.5, "HSE06, relaxed": 4.5}, "range_in_decades": 0.7, "H's_rate_over_D's": 2.3}}}, {"hop": "the proton moves to another O", "saddles_on_the_way": 3, "at_the_highest": "H turns on its O", "H_moves_Å": [4.88], "film's_change": {"furthest_move": "O by 0.49 Å", "bonds_made": "1 Nb–O"}, "saddle": {"its_unstable_mode_moves_most": "H", "hydrogen": [{"nearest_O_Å": 0.959, "next_O_Å": 2.01, "between_those_O_Å": 2.61, "nearest_O's_metals": "Nb at 2.07 Å (6 O), In at 2.15 Å (5 O)", "Bader_charge_e": 0.55}], "atoms_within_3.5_Å_of_the_moving_H_xyz": "H 0.00 0.00 0.00; O 0.91 -0.16 -0.24; O -0.41 0.66 1.85; In -1.76 1.50 0.41; O -2.33 -0.88 0.35; O -1.60 1.06 -1.67; In -0.99 -1.38 1.90; In 0.94 0.12 -2.37; Nb 2.20 0.38 1.28; O -0.22 -1.61 -2.24; O 0.17 -2.94 1.07; In -2.42 -0.93 -1.80; O 1.91 2.38 1.05; O 2.84 -1.37 1.00; O 1.11 2.19 -2.22; In 0.46 -3.14 -0.97", "imaginary_wavenumber_cm⁻¹": 119}, "end": {"hydrogen_is": "a hydroxyl", "hydrogen": [{"nearest_O_Å": 0.987, "next_O_Å": 1.85, "between_those_O_Å": 2.83, "nearest_O's_metals": "Nb at 2.07 Å (7 O), In at 2.22 Å (6 O)", "Bader_charge_e": 0.61}]}, "end_over_the_start_eV": {"r²SCAN": 0.78, "HSE06": 0.87, "DD-PBE0": 0.86, "HISS": 0.96, "HSE06, relaxed": 0.94}, "barrier_eV": {"r²SCAN": 1.16, "HSE06": 1.18, "DD-PBE0": 1.18, "HISS": 1.21}, "barrier's_range_across_methods": {"eV": 0.05, "percent_of_their_mean": 4}, "zero-point_change_eV": -0.02, "other_saddles_that_slow_it": [{"over_r²SCAN's_highest_eV": {"r²SCAN": -0.03, "HSE06": -0.09, "DD-PBE0": -0.08, "HISS": -0.06}, "imaginary_wavenumber_cm⁻¹": 619, "zero-point_change_eV": -0.1, "prefactor_THz": {"100 °C": 130.0, "250 °C": 68.0, "400 °C": 47.0}}], "rates": {"100 °C": {"prefactor_THz": 17.0, "log10_of_the_rate_per_second": {"r²SCAN": -2.5, "HSE06": -2.7, "DD-PBE0": -2.7, "HISS": -3.1}, "range_in_decades": 0.7, "H's_rate_over_D's": 1.1}, "250 °C": {"prefactor_THz": 19.0, "log10_of_the_rate_per_second": {"r²SCAN": 2.0, "HSE06": 1.9, "DD-PBE0": 1.9, "HISS": 1.6}, "range_in_decades": 0.4, "H's_rate_over_D's": 1.1}, "400 °C": {"prefactor_THz": 21.0, "log10_of_the_rate_per_second": {"r²SCAN": 4.5, "HSE06": 4.5, "DD-PBE0": 4.4, "HISS": 4.2}, "range_in_decades": 0.3, "H's_rate_over_D's": 1.1}}, "notes": ["At the saddle, a run in relaxed HSE06 failed.", "Its rates, and H's over D's (in r²SCAN), count the other saddle given too, while the barrier and the prefactor beside them are those of r²SCAN's highest alone. A height over it is from single points at both saddles, as the search left them, with spin tested only at a narrow gap."]}], "notes": ["It also shifts to and from a neighbouring place, over less than 0.2 eV and with too low a barrier back to count as a hop."]}, {"charge": "−1", "start": {"hydrogen_is": "H on metal", "hydrogen": [{"nearest_O_Å": 2.518, "its_metals": "In at 1.91 Å (5 O), In at 1.99 Å (5 O)", "Bader_charge_e": -0.45}]}, "search": "22 relaxations at neighbouring places, 16 NEBs and 17 saddles", "ionising": "It can give electrons to the conduction band, as it becomes a hydroxyl. In r²SCAN the lowest such way found has its top 0.85 eV over the start. That is only an upper bound, and has no rate, since the band lies well over its true edge at this k-point.", "hops": [{"hop": "H moves among the metals", "saddles_on_the_way": 1, "H_moves_Å": [3.75], "film's_change": {"furthest_move": "O by 1.00 Å", "move_over_0.5_Å": "3 O and 1 In", "bonds_broken": "4 In–O", "bonds_made": "1 In–O and 1 Nb–O"}, "saddle": {"its_unstable_mode_moves_most": "H", "hydrogen": [{"nearest_O_Å": 2.254, "its_metals": "In at 1.83 Å (4 O), In at 2.12 Å (6 O)", "Bader_charge_e": -0.41}], "atoms_within_3.5_Å_of_the_moving_H_xyz": "H 0.00 0.00 0.00; In 1.60 -0.84 -0.24; In -0.70 -0.53 1.93; O 1.03 0.72 1.87; O -2.16 -0.69 0.30; O 0.22 -1.73 -1.74; In -1.61 -0.63 -1.91; O -0.58 2.49 -0.94; O 2.70 0.97 -0.35; O 1.34 -2.10 1.51; In 1.50 2.63 -1.09", "imaginary_wavenumber_cm⁻¹": 76}, "end": {"hydrogen_is": "H on metal", "hydrogen": [{"nearest_O_Å": 2.291, "its_metals": "In at 1.77 Å (5 O), In at 2.07 Å (5 O)", "Bader_charge_e": -0.4}]}, "end_over_the_start_eV": {"r²SCAN": 0.54, "HSE06": 0.52, "DD-PBE0": 0.52, "HISS": 0.54, "HSE06, relaxed": 0.51}, "barrier_eV": {"r²SCAN": 0.81, "HSE06": 0.81, "DD-PBE0": 0.8, "HISS": 0.86, "HSE06, relaxed": 0.81}, "barrier's_range_across_methods": {"eV": 0.06, "percent_of_their_mean": 8}, "zero-point_change_eV": -0.01, "rates": {"100 °C": {"prefactor_THz": 4.2, "log10_of_the_rate_per_second": {"r²SCAN": 1.7, "HSE06": 1.7, "DD-PBE0": 1.8, "HISS": 0.9, "HSE06, relaxed": 1.7}, "range_in_decades": 0.9, "H's_rate_over_D's": 0.9}, "250 °C": {"prefactor_THz": 4.4, "log10_of_the_rate_per_second": {"r²SCAN": 4.9, "HSE06": 4.9, "DD-PBE0": 4.9, "HISS": 4.3, "HSE06, relaxed": 4.9}, "range_in_decades": 0.6, "H's_rate_over_D's": 1.0}, "400 °C": {"prefactor_THz": 4.6, "log10_of_the_rate_per_second": {"r²SCAN": 6.6, "HSE06": 6.6, "DD-PBE0": 6.7, "HISS": 6.2, "HSE06, relaxed": 6.6}, "range_in_decades": 0.5, "H's_rate_over_D's": 1.0}}}, {"hop": "from H on metal to a hydroxyl", "saddles_on_the_way": 1, "H_moves_Å": [1.6], "film's_change": {"furthest_move": "O by 1.07 Å", "move_over_0.5_Å": "6 O and 1 In", "bonds_broken": "7 In–O", "bonds_made": "4 In–O"}, "saddle": {"its_unstable_mode_moves_most": "H", "hydrogen": [{"nearest_O_Å": 1.438, "next_O_Å": 2.65, "between_those_O_Å": 2.9, "nearest_O's_metals": "In at 2.16 Å (5 O), In at 2.16 Å (5 O), In at 2.23 Å (6 O)", "its_metals": "In at 1.99 Å (3 O), In at 2.39 Å (5 O)", "Bader_charge_e": 0.07}], "atoms_within_3.5_Å_of_the_moving_H_xyz": "H 0.00 0.00 0.00; O 0.16 1.09 -0.92; In -0.12 -1.32 1.49; In -0.16 2.20 0.90; O 1.60 -1.32 -1.65; O 0.95 1.05 2.33; In 2.32 0.88 -1.43; O -1.56 -2.41 0.24; O 2.91 0.23 0.43; In -1.15 0.80 -2.62; O -2.21 1.89 0.96; O -2.75 0.18 -1.51; O 1.20 -2.94 0.70; In 2.87 -1.79 -0.06; In 0.09 -3.22 -1.16", "imaginary_wavenumber_cm⁻¹": 1206}, "end": {"hydrogen_is": "a hydroxyl", "hydrogen": [{"nearest_O_Å": 0.99, "next_O_Å": 1.89, "between_those_O_Å": 2.74, "nearest_O's_metals": "In at 2.23 Å (5 O), In at 2.25 Å (5 O), In at 2.41 Å (5 O)", "Bader_charge_e": 0.59}], "trapped_electrons": {"of_the_highest_filled_level": "In with 3 O has 29% (and gains 0.78 e)"}}, "end_over_the_start_eV": {"r²SCAN": 0.17, "HSE06": -0.06, "DD-PBE0": -0.03, "HISS": -0.01, "HSE06, relaxed": -0.07}, "barrier_eV": {"r²SCAN": 1.13, "HSE06": 1.04, "DD-PBE0": 1.05, "HISS": 1.1, "HSE06, relaxed": 1.04}, "barrier's_range_across_methods": {"eV": 0.1, "percent_of_their_mean": 9}, "zero-point_change_eV": -0.04, "rates": {"100 °C": {"prefactor_THz": 89.0, "log10_of_the_rate_per_second": {"r²SCAN": -1.4, "HSE06": -0.1, "DD-PBE0": -0.2, "HISS": -0.9, "HSE06, relaxed": -0.1}, "range_in_decades": 1.3, "H's_rate_over_D's": 3.2}, "250 °C": {"prefactor_THz": 41.0, "log10_of_the_rate_per_second": {"r²SCAN": 2.7, "HSE06": 3.6, "DD-PBE0": 3.5, "HISS": 3.0, "HSE06, relaxed": 3.6}, "range_in_decades": 0.9, "H's_rate_over_D's": 2.0}, "400 °C": {"prefactor_THz": 31.0, "log10_of_the_rate_per_second": {"r²SCAN": 5.0, "HSE06": 5.7, "DD-PBE0": 5.6, "HISS": 5.3, "HSE06, relaxed": 5.7}, "range_in_decades": 0.7, "H's_rate_over_D's": 1.7}}, "notes": ["At the end, in r²SCAN and HSE06, the highest filled level lies over the conduction edge or within 0.3 eV of it, so in a larger cell the band may take its electrons."]}]}], "note_on_the_runs": "A run of rough relaxations has up to four, with the time of all and the steps of the longest.", "run_times": ["rough r²SCAN relaxations of a search, in our DFT code, 16 runs (161 atoms): 97 to 1,775 s each on 4 vCPUs (AMD EPYC, Intel Xeon).", "rough r²SCAN bands, with their saddles and descents, in our DFT code, 86 runs (161 atoms): 200 to 4,565 s each on 4 vCPUs (AMD EPYC, Intel Xeon).", "r²SCAN saddle search and single point, in our DFT code, 6 runs (161 atoms): 319 to 1,169 s each on 8 vCPUs (AMD EPYC, Intel Xeon).", "single points in HSE06, DD-PBE0, HISS, with the search for lower states, in our DFT code, 10 runs (161 atoms): 619 to 1,422 s each on 16 vCPUs (AMD EPYC, Intel Xeon).", "HSE06 saddle search and single point, in our DFT code, 4 runs (161 atoms): 685 to 803 s each on 16 vCPUs (AMD EPYC).", "r²SCAN relaxation and single point, in our DFT code, 5 runs (161 atoms): 268 to 1,437 s each on 8 vCPUs (AMD EPYC, Intel Xeon).", "HSE06 relaxation and single point, in our DFT code, 5 runs (161 atoms): 411 to 922 s each on 16 vCPUs (AMD EPYC, Intel Xeon).", "the whole cell's rough r²SCAN force constants, by finite differences, in our DFT code, 9 runs (161 atoms): 164 to 195 s each on one H100.", "single points in r²SCAN, HSE06, DD-PBE0, HISS, with the search for lower states, in our DFT code, 4 runs (161 atoms): 44 to 57 s each on one H100."]}